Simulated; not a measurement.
{"formula": "Zn2TeS", "space_group": "P-4m2", "property": "Seebeck coefficient against doping and temperature", "of": {"carriers": "holes"}, "method": {"name": "Boltzmann equation at a constant relaxation time, on r²SCAN's bands with spin–orbit coupling", "program": "The DFT code and BoltzTraP2 26.3.1", "known_error": "In our only tests with gaps over 1 eV in r²SCAN, on three oxides and TiCoSb, whose gaps reach 2.2 eV, it fell short of all 14 measured coefficients, typically by a third."}, "notes": ["BoltzTraP2 interpolated the bands from 213 k-points that symmetry leaves distinct, and misses further points near the edges by about 1 meV.", "Each mass is that of one parabolic band with as many holes and the same conductivity or Seebeck coefficient.", "The values without an axis are for grains of all orientations side by side.", "While one sign of carrier conducts, the coefficient depends on how the relaxation time changes with energy, and not on its length. The second set of values has scattering in proportion to the density of states, which in doped crystals missed measurements by more, nearly always falling short, and sometimes had the wrong sign.", "Doping only moves the Fermi level in the static crystal's bands, which is crude at 10²¹ per cm³. Phonon drag and polarons are left out, and whether the crystal can be so doped or so heated isn't calculated.", "The remaining notes are on the crystal's structure and ground state.", "The gap in r²SCAN is typically 20 to 30% too narrow, by our tests.", "With spin–orbit coupling a gap in r²SCAN is usually too narrow, so it needn't be nearer the real one than the gap without."], "caution": "Some of these results are doubtful; see the notes after them.", "values": {"net_doping_per_cm3": [1e+18, 1e+19, 1e+20, 1e+21], "seebeck_coefficient_microvolt_per_K": {"300 K": [365, 187, 90, 55], "600 K": [516, 326, 183, 110], "900 K": [632, 438, 267, 148]}, "seebeck_coefficient_with_scattering_by_density_of_states_microvolt_per_K": {"300 K": [286, 109, 16, 3], "600 K": [398, 207, 62, 21], "900 K": [477, 286, 118, 44]}, "seebeck_coefficient_by_axis_microvolt_per_K": {"a": {"300 K": [362, 183, 88, 59], "600 K": [513, 323, 183, 117], "900 K": [635, 441, 272, 156]}, "c": {"300 K": [385, 207, 99, 39], "600 K": [533, 341, 183, 76], "900 K": [622, 427, 246, 106]}}, "conductivity_over_relaxation_time_1e18_per_ohm_m_s": {"300 K": [0.072, 0.65, 4.6, 37], "600 K": [0.053, 0.51, 4.4, 37], "900 K": [0.044, 0.44, 4.1, 36]}, "conductivity_over_relaxation_time_by_axis_1e18_per_ohm_m_s": {"a": {"300 K": [0.091, 0.82, 5.4, 45], "600 K": [0.064, 0.62, 5.2, 46], "900 K": [0.054, 0.53, 5.0, 46]}, "c": {"300 K": [0.034, 0.32, 2.9, 22], "600 K": [0.029, 0.29, 2.7, 20], "900 K": [0.025, 0.25, 2.4, 18]}}, "undoped_seebeck_coefficient_microvolt_per_K": {"600 K": -498, "900 K": -340}, "undoped_seebeck_coefficient_with_scattering_by_density_of_states_microvolt_per_K": {"600 K": -902, "900 K": -653}, "undoped_seebeck_coefficient_by_axis_microvolt_per_K": {"a": {"600 K": -379, "900 K": -254}, "c": {"600 K": -762, "900 K": -526}}, "undoped_conductivity_over_relaxation_time_1e18_per_ohm_m_s": {"600 K": 1.9e-05, "900 K": 0.0019}, "undoped_conductivity_over_relaxation_time_by_axis_1e18_per_ohm_m_s": {"a": {"600 K": 1.9e-05, "900 K": 0.002}, "c": {"600 K": 1.8e-05, "900 K": 0.0018}}, "undoped_carriers_of_each_sign_per_cm3": {"600 K": 98000000000000.0, "900 K": 1.1e+16}, "fermi_level_below_the_valence_band_top_eV": {"300 K": [-0.04, 0.03, 0.15, 0.38], "600 K": [-0.16, -0.04, 0.11, 0.35], "900 K": [-0.32, -0.14, 0.06, 0.32]}, "conductivity_mass_in_electron_masses": {"300 K": [0.39, 0.43, 0.62, 0.75], "600 K": [0.54, 0.55, 0.65, 0.76], "900 K": [0.64, 0.64, 0.69, 0.78]}, "seebeck_mass_in_electron_masses": {"300 K": [0.37, 0.4, 0.69, 1.9], "600 K": [0.6, 0.63, 0.89, 2.0], "900 K": [0.98, 1.0, 1.2, 2.0]}, "highest_power_factor_over_relaxation_time_1e10_W_per_m_K2_s": {"300 K": 11, "600 K": 45, "900 K": 80}, "doping_at_that_power_factor_per_cm3": {"300 K": 1e+21, "600 K": 1e+21, "900 K": 1e+21}, "seebeck_coefficient_at_that_power_factor_microvolt_per_K": {"300 K": 55, "600 K": 110, "900 K": 148}, "with_a_coefficient_of_at_least_100_microvolt_per_K": {"highest_power_factor_over_relaxation_time_1e10_W_per_m_K2_s": {"300 K": 3.1}, "doping_at_that_power_factor_per_cm3": {"300 K": 6e+19}, "seebeck_coefficient_at_that_power_factor_microvolt_per_K": {"300 K": 100}}, "gap_of_these_bands_eV": 1.2}, "structure": {"cell": {"a": 4.081, "c": 5.728}, "sites": [["Zn", "2g", 0, 0.5, 0.2813], ["Te", "1a", 0, 0, 0], ["S", "1c", 0.5, 0.5, 0.5]], "relaxed_in": "r²SCAN", "starting_structure": "a calculated one from the Open Quantum Materials Database"}, "ground_state": {"method": "r²SCAN", "program": "dft", "energy_above_hull_meV_per_atom": 68, "magnetic_order": "none"}, "notes_on_the_results": {"notes": ["The bands have a gap of 1.20 eV, against a gap of 1.42 eV without spin–orbit coupling.", "Within 0.3 eV of their top, the valence bands have maxima at Γ (one valley) and at Γ (one valley, 0.26 eV lower).", "The undoped values hang on the gap, and the coefficient above all on the assumption that electrons and holes have the same relaxation time. At 600 and 900 K they hold only for a perfect crystal, since a real one's defects can outnumber so few carriers. At 600 K the coefficient can be tens of μV/K off, since the sums count no state over 18 kT from the Fermi level. At 300 K the gap is too wide for the sums to give them.", "The highest power factor is sought among the dopings of 10¹⁷ to 10²¹ per cm³ that give the coefficient the carriers' own sign, and leave the Fermi level within 0.5 eV of the gap. At 300, 600 and 900 K it is still rising at one of those limits. At 300 K its coefficient is under 100 μV/K in size, so the carriers' own conduction of heat would leave a poor thermoelectric."]}, "run_times": {"this_property": ["r²SCAN+SOC single point with band energies, 3 runs (4 atoms, 96 k-points): from 13 s (bands at 3 k-points) to 27 s (bands at 88 k-points) on 4 vCPUs (Intel Xeon), summing to 63 s.", "r²SCAN+SOC single point with band energies (4 atoms, 96 k-points, bands at 96 k-points): 15 s on 16 vCPUs (Intel Xeon).", "BoltzTraP2, band interpolation and Boltzmann transport (4 atoms, 8 bands, 213 irreducible k-points): 12 s on 4 vCPUs (AMD EPYC).", "BoltzTraP2, band interpolation and search for valleys (4 atoms, 8 bands, 213 irreducible k-points): 13 s on 4 vCPUs (AMD EPYC).", "Together these used 9.9 vCPU-minutes."]}}